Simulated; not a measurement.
{"formula": "MoRh6Pt", "space_group": "P4/mmm", "property": "orbital make-up of the electronic states", "method": {"name": "r²SCAN, with Löwdin's projections of the states", "program": "our DFT code", "known_error": "In our tests on 61 crystals, our DFT code and VASP agreed within 0.05 eV on a centre and 1 point on a share nine times in ten, but another choice of orbitals often changes a share by 10 to 60% of itself, and typically moves a centre by 0.1 eV, or by 0.3 for an early metal's d and 0.7 for a metal's p."}, "notes": ["Our DFT code projects the states on free atoms' orbitals, made orthogonal by Löwdin's method, and our own script averages over energy, so counts and shares are approximate.", "A shell's centre is the mean energy of the middle 80% of its filled states, over all its element's atoms, and its marks are the means around their 10% and 90% points. Its count includes its share of the bonds, so a formally empty shell has one too.", "Energies are from the Fermi level, and states are counted down to −12 eV, or −17 for Mo 4d. A shell may have gaps between its marks, so its centre is a mean and needn't be a level. Weight in a distant band can pull a mark far out, and the centre too.", "Densities of states are of both spins, and are converged to about 5%, except beside narrow peaks and in dips. Those at the Fermi level are averaged over about 0.1 eV, so beside a steep edge they take in its tail.", "The rest of the states lies in shells that aren't named, such as most elements' outer s, or in no orbital, as between the atoms. Most metals' empty p shells aren't projected on, so their neighbours' counts and shares take in part of that weight.", "These states are calculated without spin–orbit coupling, which would split Pt 5d."], "values": {"filled_shells": {"Mo 4d": {"electrons_per_atom": 5.0, "centre_eV": -3.38, "lower_mark_eV": -5.7, "upper_mark_eV": -0.9}, "Rh 4d": {"electrons_per_atom": 8.1, "centre_eV": -3.07, "lower_mark_eV": -5.5, "upper_mark_eV": -0.8}, "Pt 5d": {"electrons_per_atom": 8.9, "centre_eV": -3.55, "lower_mark_eV": -5.7, "upper_mark_eV": -0.7}}, "states_at_the_fermi_level_per_eV_per_atom": 1.03, "mean_states_per_eV_per_atom_in_ranges_from_the_fermi_level": {"−1.5 to 0 eV": 1.19, "−0.3 to 0 eV": 1.08, "0 to 0.3 eV": 0.97, "0 to 1.5 eV": 0.93}, "shares_at_the_fermi_level_percent": {"Rh 4d": 71, "Pt 5d": 13, "Mo 4d": 8, "the rest": 8}, "states_at_the_fermi_level_per_eV_per_atom_of_its_element": {"Mo 4d": 0.64, "Rh 4d": 0.97, "Pt 5d": 1.07}}, "structure": {"cell": {"a": 3.836, "c": 7.66}, "sites": [["Mo", "1a", 0, 0, 0], ["Rh", "1c", 0.5, 0.5, 0], ["Rh", "1d", 0.5, 0.5, 0.5], ["Rh", "4i", 0, 0.5, 0.2424], ["Pt", "1b", 0, 0, 0.5]], "relaxed_in": "r²SCAN", "starting_structure": "a calculated one from the Alexandria database"}, "ground_state": {"method": "r²SCAN", "program": "our DFT code", "energy_above_hull_meV_per_atom": 36, "magnetic_order": "none"}, "notes_on_the_results": {"notes": ["Within 1.5 eV of the Fermi level the density of states, per eV and atom and averaged over about 0.1 eV, is highest (1.39) at −1.45 eV. Within 1.5 eV of the Fermi level it is lowest (0.70) at +1.15 eV."]}, "run_times": {"this_property": ["Our DFT code, r²SCAN single point with density of states (8 atoms, 405 k-points, 2,601-point k-mesh for the density of states): 37 s on 4 vCPUs (AMD EPYC)."]}}